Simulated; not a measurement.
{"material": "TiCr₂ on c-BN(001)", "family": "contacts to nitride semiconductors", "design": {"semiconductor": "c-BN", "face": "(001)", "contact": "TiCr2"}, "name": "TiCr₂ on c-BN(001)", "semiconductor": "c-BN", "semiconductor_face": "(001)", "contact": "TiCr2", "contact_structure": "relaxed from COD 1525361", "contact_space_group": "P6_3/mmc", "spin": "none, so any magnetic order is left out", "terminating_element": null, "segregated_element": null, "method": "Periodic cells of alternating semiconductor and contact, each with two interfaces and its own orientation of the contact, which takes the strain. The learned potential PET-MAD chose each cell's endings and arrangement. Our DFT code then relaxed all but the semiconductor's middle in r²SCAN (PAW, 480 eV). A barrier joins r²SCAN's Fermi level to the bulk's HSE06 band edges through the electrostatic potential in that middle, with spin–orbit coupling in the valence edge. It and the interface energy are means of the cell's two interfaces. The interface energy is against the bulk semiconductor and the strained contact, whose strain energy is the learned potential's, at the chemical potentials given, which are in the middle of any range that is left free, and against the pure element for any added atoms. That with no reservoir has each cell at the potentials that favour it least, of those that the two crystals allow. A relaxation has settled once its forces are under 0.12 eV/Å and the next step promises under 0.03 eV, or once they are under 0.35 eV/Å and two steps have gained under 0.03 eV.", "check_against_measurements": {"summary": "This method failed its comparison with measurements on such contacts. Against published electron barriers of 13 contacts on GaN and AlN, it was 1.16 eV off (root mean square), though studies of n-type and p-type layers differ by more than that among themselves. Within one study, the difference between two contacts was 1.00 eV off, which is worse than the 0.42 eV of predicting none. AlGaN₂, BN, most compounds and interface energies are unchecked. That comparison came before the search was made to favour stoichiometric faces, and a rerun of most of its cases was still worse than predicting none. The calculated gaps of GaN and AlN are 3.15 and 5.61 eV, against a measured 3.43 (Liu et al., MRS Proceedings) and 6.02 (Physical Review B 82, 075208, 2010). So these values are this method's, and aren't known to be a real contact's.", "properties": {}}, "notes": ["with one cell, the barrier is that of the arrangement found, and another search could give a different one", "every interface is clean and at 0 K; the search lets the outer 3 to 4 Å of each crystal mix, which for a reactive metal can take up most or all of the contact, as that may be only 11 Å thick", "the search is short and can miss the lowest arrangement, and the barriers have no image lowering or band bending", "the k-mesh is shifted to leave out the zone's centre, so states at a band's very edge aren't sampled; a negative barrier means that the Fermi level lies in the band, and its size is rough", "VASP supplied the band edges' small steps from the k-mesh to the true extrema, and the spin–orbit shift", "in choosing the cells, any more or less N than a stoichiometric face has was priced at whichever end of the semiconductor's range of chemical potentials favours it least"], "electron_barrier_eV": 2.94, "hole_barrier_eV": 2.85, "hse06_band_gap_eV": 5.78, "interface_energy_J_per_m2": 3.34, "interface_energy_with_no_reservoir_J_per_m2": 3.66, "values_are": "means over the cells", "cells_without_a_result": 0, "barrier_standard_error_eV": 0.28, "barrier_standard_error_is": "from the difference between a cell's two interfaces", "chemical_potentials_against_the_elements_eV": {"B": -1.32, "N": -1.32, "Ti": -0.12, "Cr": -0.06}, "cells": [{"contact_face": "(10-10)", "contact_strains_percent": [5.2, -1.6], "area_angstrom2": 39.2, "formula": "B54Cr28N55Ti16", "electron_barrier_eV": 2.94, "hole_barrier_eV": 2.85, "interface_energy_J_per_m2": 3.34, "rough_electron_barriers_at_the_semiconductors_upper_and_lower_faces_from_the_field_in_its_middle_eV": [2.65, 3.22], "k_mesh": [6, 4, 1], "largest_force_eV_per_angstrom": 0.112, "relaxation_settled": true, "thickest_mixed_layer_angstrom": 0.0, "contact_atoms": 44, "contact_atoms_over_3.6_angstrom_from_the_semiconductors": 24, "structure_from_the_learned_potential": {"lattice_angstrom": [[5.11, 0.0, 0.0], [0.0, 7.665, 0.0], [-1.587, 2.03, 32.081]], "species": ["Cr", "Cr", "Ti", "Ti", "Cr", "Cr", "Ti", "Ti", "Cr", "Cr", "N", "N", "N", "B", "B", "B", "B", "B", "B", "N", "N", "N", "N", "N", "N", "B", "B", "B", "B", "B", "B", "N", "N", "N", "N", "N", "N", "B", "B", "B", "B", "B", "B", "N", "N", "N", "N", "N", "N", "B", "B", "B", "B", "B", "B", "N", "N", "N", "N", "N", "N", "B", "B", "B", "B", "B", "B", "N", "N", "N", "N", "N", "N", "B", "B", "B", "B", "B", "B", "N", "N", "N", "N", "N", "N", "B", "B", "B", "B", "B", "B", "N", "N", "N", "N", "N", "N", "B", "B", "B", "B", "B", "B", "N", "N", "N", "N", "N", "N", "B", "B", "B", "B", "B", "B", "N", "N", "N", "N", "Ti", "Ti", "Cr", "Ti", "Ti", "Cr", "Cr", "Cr", "Cr", "Cr", "Cr", "Cr", "Ti", "Ti", "Cr", "Cr", "Ti", "Ti", "Cr", "Cr", "Cr", "Cr", "Cr", "Cr", "Ti", "Ti", "Cr", "Cr", "Ti", "Ti", "Cr", "Cr", "Cr", "Cr"], "cartesian_positions_angstrom": [[3.928, 0.163, -11.538], [1.341, 0.168, -11.501], [0.039, 5.45, -10.794], [0.12, 2.525, -10.715], [2.585, 4.02, -10.665], [0.118, 0.153, -9.595], [2.61, 6.401, -9.41], [2.832, 1.55, -9.329], [3.778, 4.092, -8.739], [1.29, 3.857, -8.69], [4.85, 2.568, -8.634], [1.35, 0.029, -8.156], [3.804, 0.014, -8.155], [0.009, 7.649, -7.278], [2.562, 0.02, -7.246], [5.067, 5.035, -7.199], [0.231, 2.552, -7.196], [2.582, 5.058, -7.183], [2.272, 2.642, -7.135], [0.006, 6.35, -6.382], [0.032, 1.268, -6.348], [2.559, 1.318, -6.334], [2.554, 6.371, -6.342], [5.099, 3.812, -6.263], [2.541, 3.846, -6.23], [3.845, 1.301, -5.432], [3.833, 6.384, -5.436], [1.278, 6.379, -5.428], [1.277, 1.273, -5.404], [3.83, 3.822, -5.358], [1.262, 3.843, -5.331], [3.836, 0.0, -4.544], [1.279, 7.664, -4.531], [3.835, 5.122, -4.508], [1.275, 2.543, -4.489], [3.837, 2.547, -4.498], [1.271, 5.122, -4.497], [2.557, -0.002, -3.622], [2.558, 2.547, -3.595], [2.554, 5.121, -3.599], [5.11, -0.001, -3.62], [5.109, 2.544, -3.593], [5.11, 5.126, -3.597], [2.555, 1.278, -2.71], [2.555, 3.832, -2.71], [2.555, 6.387, -2.71], [5.11, 1.278, -2.71], [5.11, 3.832, -2.71], [5.11, 6.387, -2.71], [3.832, 6.387, -1.807], [3.832, 1.278, -1.807], [3.832, 3.832, -1.807], [1.278, 6.387, -1.807], [1.278, 1.278, -1.807], [1.278, 3.832, -1.807], [3.832, 7.665, -0.903], [3.832, 2.555, -0.903], [3.832, 5.11, -0.903], [1.278, 7.665, -0.903], [1.278, 2.555, -0.903], [1.278, 5.11, -0.903], [0.0, 5.11, 0.0], [0.0, 0.0, 0.0], [0.0, 2.555, 0.0], [2.555, 5.11, 0.0], [2.555, 0.0, 0.0], [2.555, 2.555, 0.0], [0.0, 6.387, 0.903], [0.0, 1.278, 0.903], [0.0, 3.832, 0.903], [2.555, 6.387, 0.903], [2.555, 1.278, 0.903], [2.555, 3.832, 0.903], [1.278, 3.832, 1.807], [1.278, 6.387, 1.807], [1.278, 1.278, 1.807], [3.832, 3.832, 1.807], [3.832, 6.387, 1.807], [3.832, 1.278, 1.807], [1.278, 5.11, 2.71], [1.278, 7.665, 2.71], [1.278, 2.555, 2.71], [3.832, 5.11, 2.71], [3.832, 7.665, 2.71], [3.832, 2.555, 2.71], [2.551, 2.543, 3.604], [2.559, 5.102, 3.591], [2.552, 0.019, 3.606], [0.005, 2.548, 3.613], [-0.004, 5.102, 3.606], [0.005, 0.014, 3.616], [2.552, 3.804, 4.481], [2.559, 6.405, 4.483], [5.113, 6.396, 4.511], [5.11, 3.814, 4.504], [-0.004, 1.287, 4.542], [2.545, 1.288, 4.554], [3.816, 6.38, 5.362], [1.302, 6.376, 5.368], [3.812, 3.806, 5.372], [1.294, 3.8, 5.379], [3.847, 1.313, 5.456], [1.25, 1.31, 5.472], [1.329, 5.107, 6.211], [3.816, 5.101, 6.215], [3.837, -0.003, 6.352], [1.281, 7.648, 6.367], [3.824, 2.601, 6.396], [1.262, 2.593, 6.404], [0.017, 4.974, 7.009], [5.093, 7.333, 7.083], [2.575, 4.996, 7.091], [2.599, 0.079, 7.269], [5.082, 2.957, 7.313], [2.544, 2.576, 7.337], [5.117, 6.164, 7.974], [2.56, 3.957, 8.146], [2.495, 1.266, 8.251], [4.968, 2.64, 8.807], [0.823, 4.566, 9.04], [1.195, 7.398, 9.036], [3.451, 5.938, 9.065], [3.702, 0.901, 9.958], [3.558, 3.64, 10.059], [1.12, 2.151, 10.127], [2.3, 6.043, 11.01], [4.784, 6.067, 11.027], [1.034, 4.05, 11.617], [1.048, 0.346, 11.609], [2.402, 2.188, 12.264], [4.868, 2.196, 12.292], [3.601, 4.562, 12.995], [3.601, 7.522, 12.981], [1.03, 6.044, 13.038], [3.604, 2.207, 14.328], [1.056, 3.651, 14.35], [1.055, 0.755, 14.352], [2.296, 6.036, 15.047], [4.905, 6.035, 15.05], [3.602, 0.289, 15.747], [3.604, 4.119, 15.754], [4.906, 2.207, 16.452], [2.301, 2.207, 16.451], [1.054, 4.581, 17.155], [1.047, 7.488, 17.144], [3.603, 6.035, 17.169], [1.05, 2.208, 18.501], [3.612, 3.67, 18.513], [3.601, 0.736, 18.494], [4.857, 6.029, 19.223], [2.344, 6.03, 19.227], [1.034, 0.263, 19.902], [1.067, 4.137, 19.946]]}, "structure_relaxed_in_r2scan": {"lattice_angstrom": [[5.11, 0.0, 0.0], [0.0, 7.665, 0.0], [-1.575, 1.995, 31.991]], "species": ["Cr", "Cr", "Ti", "Ti", "Cr", "Cr", "Ti", "Ti", "Cr", "Cr", "N", "N", "N", "B", "B", "B", "B", "B", "B", "N", "N", "N", "N", "N", "N", "B", "B", "B", "B", "B", "B", "N", "N", "N", "N", "N", "N", "B", "B", "B", "B", "B", "B", "N", "N", "N", "N", "N", "N", "B", "B", "B", "B", "B", "B", "N", "N", "N", "N", "N", "N", "B", "B", "B", "B", "B", "B", "N", "N", "N", "N", "N", "N", "B", "B", "B", "B", "B", "B", "N", "N", "N", "N", "N", "N", "B", "B", "B", "B", "B", "B", "N", "N", "N", "N", "N", "N", "B", "B", "B", "B", "B", "B", "N", "N", "N", "N", "N", "N", "B", "B", "B", "B", "B", "B", "N", "N", "N", "N", "Ti", "Ti", "Cr", "Ti", "Ti", "Cr", "Cr", "Cr", "Cr", "Cr", "Cr", "Cr", "Ti", "Ti", "Cr", "Cr", "Ti", "Ti", "Cr", "Cr", "Cr", "Cr", "Cr", "Cr", "Ti", "Ti", "Cr", "Cr", "Ti", "Ti", "Cr", "Cr", "Cr", "Cr"], "cartesian_positions_angstrom": [[3.894, 0.124, -11.516], [1.308, 0.141, -11.483], [0.03, 5.415, -10.684], [0.066, 2.499, -10.681], [2.585, 4.003, -10.608], [0.103, 0.094, -9.578], [2.568, 6.359, -9.362], [2.839, 1.499, -9.324], [3.689, 4.0, -8.638], [1.244, 3.951, -8.735], [4.881, 2.565, -8.627], [1.339, 0.023, -8.148], [3.817, 0.011, -8.139], [0.017, 7.656, -7.264], [2.564, 0.011, -7.239], [5.324, 5.067, -7.216], [0.295, 2.537, -7.204], [2.347, 5.086, -7.198], [2.224, 2.642, -7.152], [0.017, 6.363, -6.369], [0.039, 1.268, -6.339], [2.554, 1.31, -6.34], [2.538, 6.382, -6.329], [5.103, 3.825, -6.284], [2.55, 3.848, -6.271], [3.844, 1.301, -5.459], [3.834, 6.367, -5.458], [1.278, 6.393, -5.42], [1.285, 1.265, -5.409], [3.835, 3.829, -5.405], [1.258, 3.841, -5.36], [3.838, 0.0, -4.546], [1.282, 7.664, -4.512], [3.833, 5.113, -4.516], [1.278, 2.551, -4.497], [3.837, 2.551, -4.516], [1.273, 5.119, -4.498], [2.564, -0.002, -3.624], [2.561, 2.55, -3.61], [2.558, 5.115, -3.61], [5.108, -0.0, -3.623], [5.108, 2.551, -3.608], [5.106, 5.116, -3.608], [2.555, 1.278, -2.71], [2.555, 3.832, -2.71], [2.555, 6.387, -2.71], [5.11, 1.278, -2.71], [5.11, 3.832, -2.71], [5.11, 6.387, -2.71], [3.832, 6.387, -1.807], [3.832, 1.278, -1.807], [3.832, 3.832, -1.807], [1.278, 6.387, -1.807], [1.278, 1.278, -1.807], [1.278, 3.832, -1.807], [3.832, 7.665, -0.903], [3.832, 2.555, -0.903], [3.832, 5.11, -0.903], [1.278, 7.665, -0.903], [1.278, 2.555, -0.903], [1.278, 5.11, -0.903], [0.0, 5.11, 0.0], [0.0, 0.0, 0.0], [0.0, 2.555, 0.0], [2.555, 5.11, 0.0], [2.555, 0.0, 0.0], [2.555, 2.555, 0.0], [0.0, 6.387, 0.903], [0.0, 1.278, 0.903], [0.0, 3.832, 0.903], [2.555, 6.387, 0.903], [2.555, 1.278, 0.903], [2.555, 3.832, 0.903], [1.278, 3.832, 1.807], [1.278, 6.387, 1.807], [1.278, 1.278, 1.807], [3.832, 3.832, 1.807], [3.832, 6.387, 1.807], [3.832, 1.278, 1.807], [1.278, 5.11, 2.71], [1.278, 7.665, 2.71], [1.278, 2.555, 2.71], [3.832, 5.11, 2.71], [3.832, 7.665, 2.71], [3.832, 2.555, 2.71], [2.553, 2.546, 3.613], [2.554, 5.105, 3.596], [2.555, 0.016, 3.615], [0.002, 2.552, 3.616], [-0.0, 5.1, 3.606], [0.001, 0.01, 3.618], [2.548, 3.813, 4.488], [2.556, 6.404, 4.486], [5.11, 6.395, 4.501], [5.109, 3.816, 4.508], [0.004, 1.287, 4.548], [2.557, 1.287, 4.559], [3.816, 6.376, 5.368], [1.297, 6.385, 5.375], [3.806, 3.806, 5.386], [1.293, 3.808, 5.4], [3.852, 1.306, 5.475], [1.264, 1.301, 5.49], [1.308, 5.119, 6.221], [3.816, 5.097, 6.213], [3.834, -0.007, 6.355], [1.277, 7.648, 6.365], [3.827, 2.593, 6.395], [1.268, 2.587, 6.408], [0.0, 5.01, 7.015], [5.087, 7.333, 7.09], [2.566, 5.054, 7.114], [2.61, 0.026, 7.304], [5.084, 2.909, 7.308], [2.552, 2.578, 7.363], [5.079, 6.19, 8.012], [2.563, 3.985, 8.151], [2.513, 1.268, 8.255], [4.984, 2.637, 8.773], [0.803, 4.568, 9.032], [1.248, 7.359, 9.088], [3.365, 5.863, 9.077], [3.684, 0.812, 9.979], [3.51, 3.569, 10.046], [1.067, 2.128, 10.12], [2.315, 5.951, 11.017], [4.788, 5.985, 11.053], [1.022, 3.98, 11.606], [1.036, 0.262, 11.608], [2.377, 2.118, 12.242], [4.843, 2.137, 12.249], [3.59, 4.481, 12.985], [3.596, 7.441, 12.97], [1.013, 5.963, 13.039], [3.591, 2.127, 14.291], [1.038, 3.579, 14.338], [1.034, 0.681, 14.339], [2.29, 5.964, 15.034], [4.888, 5.969, 15.041], [3.589, 0.22, 15.731], [3.592, 4.055, 15.729], [4.888, 2.14, 16.42], [2.291, 2.141, 16.412], [1.041, 4.519, 17.118], [1.034, 7.424, 17.112], [3.591, 5.973, 17.153], [1.037, 2.15, 18.447], [3.596, 3.614, 18.47], [3.588, 0.673, 18.475], [4.852, 5.971, 19.21], [2.33, 5.971, 19.21], [1.027, 0.202, 19.856], [1.04, 4.092, 19.895]]}}], "notes_on_the_results": {"notes": ["the search could add or remove atoms at the chemical potentials given, as if from a reservoir, and the interface energy includes what that gained; had the two crystals been their only source, with pure elements left over, the same cells would give 3.66 J/m², or less if those elements reacted in turn"]}, "run_times": ["structure search with the learned potential PET-MAD (153 atoms): 937 s on 16 vCPUs (AMD EPYC).", "r²SCAN relaxation in our DFT code (153 atoms): 425 s on 16 vCPUs (AMD EPYC).", "r²SCAN single point in our DFT code (153 atoms): 492 s on 16 vCPUs (AMD EPYC)."]}